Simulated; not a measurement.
{"formula": "Sr2CuPuS5", "space_group": "Cmc2_1", "property": "magnetic ground state among collinear orders", "method": {"name": "r²SCAN", "program": "dft", "known_error": "On compounds of Ce, Yb and the actinides in our tests, it told rightly whether a magnet has a net moment or is an antiferromagnet in 29 of 41, and gave moments to 30 of 43 that have no magnetic order."}, "notes": ["The moments are spins alone, and a site's is that within a sphere whose radius is about 0.4 of its atom's shortest bond.", "A label such as S1 counts that element's sites, in the structure's order.", "A partly filled 5f shell has several states in r²SCAN, and a calculation can end in one that is up to 0.1 eV per atom above the lowest, with another gap and another ranking of the magnetic orders.", "The moments on plutonium are the spins alone, without the orbital moment, which opposes the spin and is usually as large or larger. The real moments on plutonium, and their order, may be quite different, or they may vanish.", "r²SCAN puts the filled 5f levels of plutonium too high and the empty ones too low, so the real gap may be much wider than r²SCAN's.", "The ground state's band edges weren't searched for again with spin–orbit coupling, so its gap with that may be too wide. The ground state's two gaps alone don't show whether spin–orbit coupling has inverted the bands."], "caution": "Some of these results are doubtful; see the notes after them.", "values": {"magnetic_order": "antiferromagnetic", "kind_of_order_is_decided_in_this_method": true, "net_moment_μB_per_formula_unit": 0.0, "site_moments_μB": {"Cu": [0.18, -0.18], "Pu": [3.98, -3.98], "S1": [0.12, -0.12], "S4": [0.08, -0.08], "S5": [0.11, -0.11]}, "with_spin_orbit": {"sizes_of_spin_moments_μB": {"Cu": 0.16, "Pu": 3.74}}, "without_it_on_the_same_k_points": {"sizes_of_spin_moments_μB": {"Cu": 0.17, "Pu": 3.97}}, "list_of_orders": [{"order": "the ground state's order (spins opposed in all of the Pu–Pu pairs at 4.02 Å, half at 6.72 Å and half at 8.80 Å)", "energy_meV_per_magnetic_atom": -7.0}, {"order": "parallel spins", "energy_meV_per_magnetic_atom": 0}, {"order": "spins opposed in none of the Pu–Pu pairs at 4.02 Å, half at 6.72 Å and none at 8.80 Å", "energy_meV_per_magnetic_atom": 0.0}, {"order": "spins opposed in none of the Pu–Pu pairs at 4.02 Å, all at 6.72 Å and none at 8.80 Å", "energy_meV_per_magnetic_atom": 0.6}]}, "structure": {"cell": {"a": 4.029, "b": 17.196, "c": 12.215}, "sites": [["Sr", "4a", 0, 0.1143, 0], ["Sr", "4a", 0, 0.1194, 0.3553], ["Cu", "4a", 0, 0.4415, 0.2592], ["Pu", "4a", 0, 0.1969, 0.67], ["S", "4a", 0, 0.0397, 0.679], ["S", "4a", 0, 0.3002, 0.0221], ["S", "4a", 0, 0.307, 0.3195], ["S", "4a", 0, 0.3495, 0.676], ["S", "4a", 0, 0.4981, 0.9217]], "relaxed_in": "r²SCAN", "starting_structure": "a calculated one from the Alexandria database"}, "ground_state": {"method": "r²SCAN", "program": "dft", "energy_above_hull_meV_per_atom": 49}, "notes_on_the_results": {"notes": ["The values with spin–orbit coupling rest on a further run, with no atom moved and the spins started along c. All the others leave it out. A first run with the coupling lost most or all of the spin moments, or their order, so the values with it are from a repeat, which started from larger moments and ended lower in energy. A small change in an actinide's spin doesn't show that the coupling matters little.", "By their coarse meshes of k-points, the list's energies can be several meV off.", "Spins are opposed in all of the Pu–Pu pairs at 4.03 Å. The spins form (110) layers 1.5 to 2.4 Å apart, two up and two down.", "This is the lowest state found from eight collinear starts. The list's distances and energies, per Pu, are from rougher runs with fewer k-points, on the structure to which parallel spins first relaxed. With the two compared states relaxed and with the full k-points, this state lies 8.3 meV per Pu below parallel spins. The list leaves out further states, from +1.2 up.", "Parallel spins gain 7.2 meV per Pu by a distortion that changes the crystal's symmetry, to which an opposed order led, and the comparison allows for that. Much of that gain may come from another filling of the f orbitals, and not from the atoms' moves.", "In its magnetic order, a distortion shifts atoms by up to 0.05 Å, which is averaged out in the structure that is given."]}}